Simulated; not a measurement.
{"formula": "Ge2SiS6", "space_group": "Ibam", "property": "Seebeck coefficient against doping and temperature", "of": {"carriers": "electrons"}, "method": {"name": "Boltzmann equation at a constant relaxation time, on r²SCAN's bands with spin–orbit coupling", "program": "The DFT code and BoltzTraP2 26.3.1", "known_error": "In our only tests with gaps over 1 eV in r²SCAN, on three oxides and TiCoSb, whose gaps reach 2.2 eV, it fell short of all 14 measured coefficients, typically by a third. Our checks add no k-points between the lines that a note describes, so a value can occasionally be off by several times what they show, above all where many bands cross near an edge, as in a supercell."}, "notes": ["Each mass is that of one parabolic band with as many electrons and the same conductivity or Seebeck coefficient.", "The values without an axis are for grains of all orientations side by side.", "While one sign of carrier conducts, the coefficient depends on how the relaxation time changes with energy, and not on its length. The second set of values has scattering in proportion to the density of states, which in doped crystals missed measurements by more, nearly always falling short, and sometimes had the wrong sign.", "The highest power factor is sought among the dopings of 10¹⁷ to 10²¹ per cm³ that give the coefficient the carriers' own sign, and leave the Fermi level within 0.5 eV of the gap.", "Doping only moves the Fermi level in the static crystal's bands, which is crude at 10²¹ per cm³. Phonon drag and polarons are left out, and whether the crystal can be so doped or so heated isn't calculated.", "The remaining notes are on the crystal's structure and ground state.", "The gap in r²SCAN is typically 20 to 30% too narrow, by our tests."], "structure": {"cell": {"a": 5.983, "b": 12.701, "c": 11.409}, "sites": [["Ge", "8j", 0.0899, 0.1688, 0], ["Si", "4a", 0, 0, 0.25], ["S", "8j", 0.2175, 0.3344, 0], ["S", "16k", 0.2416, 0.0902, 0.1565]], "relaxed_in": "r²SCAN", "starting_structure": "a calculated one from the Alexandria database"}, "values": {"net_doping_per_cm3": [1e+18, 1e+19, 1e+20, 1e+21], "seebeck_coefficient_microvolt_per_K": {"300 K": [-577, -380, -192, -43], "600 K": [-655, -457, -261, -89], "900 K": [-699, -501, -304, -121]}, "seebeck_coefficient_with_scattering_by_density_of_states_microvolt_per_K": {"300 K": [-507, -313, -152, -22], "600 K": [-619, -422, -232, -53], "900 K": [-664, -466, -269, -80]}, "seebeck_coefficient_by_axis_microvolt_per_K": {"a": {"300 K": [-556, -359, -171, -46], "600 K": [-641, -443, -248, -92], "900 K": [-692, -493, -298, -121]}, "b": {"300 K": [-543, -347, -163, -37], "600 K": [-632, -434, -241, -97], "900 K": [-691, -493, -298, -134]}, "c": {"300 K": [-595, -398, -207, -42], "600 K": [-665, -466, -269, -87], "900 K": [-704, -506, -308, -120]}}, "conductivity_over_relaxation_time_1e18_per_ohm_m_s": {"300 K": [0.036, 0.36, 3.4, 26], "600 K": [0.031, 0.31, 3.0, 25], "900 K": [0.028, 0.27, 2.7, 24]}, "conductivity_over_relaxation_time_by_axis_1e18_per_ohm_m_s": {"a": {"300 K": [0.041, 0.4, 3.5, 22], "600 K": [0.03, 0.29, 2.8, 22], "900 K": [0.025, 0.25, 2.4, 21]}, "b": {"300 K": [0.0078, 0.076, 0.64, 3.2], "600 K": [0.0051, 0.051, 0.48, 3.5], "900 K": [0.0043, 0.043, 0.41, 3.5]}, "c": {"300 K": [0.061, 0.61, 6.0, 53], "600 K": [0.057, 0.57, 5.7, 51], "900 K": [0.053, 0.53, 5.2, 47]}}, "undoped_seebeck_coefficient_microvolt_per_K": {"900 K": -432}, "undoped_seebeck_coefficient_with_scattering_by_density_of_states_microvolt_per_K": {"900 K": -530}, "undoped_seebeck_coefficient_by_axis_microvolt_per_K": {"a": {"900 K": -561}, "b": {"900 K": 151}, "c": {"900 K": -444}}, "undoped_conductivity_over_relaxation_time_1e18_per_ohm_m_s": {"900 K": 4.2e-05}, "undoped_conductivity_over_relaxation_time_by_axis_1e18_per_ohm_m_s": {"a": {"900 K": 3.6e-05}, "b": {"900 K": 9.8e-06}, "c": {"900 K": 8.1e-05}}, "undoped_carriers_of_each_sign_per_cm3": {"900 K": 1000000000000000.0}, "fermi_level_above_the_conduction_band_bottom_eV": {"300 K": [-0.11, -0.05, 0.02, 0.19], "600 K": [-0.27, -0.15, -0.03, 0.17], "900 K": [-0.46, -0.28, -0.09, 0.15]}, "conductivity_mass_in_electron_masses": {"300 K": [0.77, 0.78, 0.83, 1.1], "600 K": [0.92, 0.92, 0.95, 1.1], "900 K": [1.0, 1.0, 1.0, 1.2]}, "seebeck_mass_in_electron_masses": {"300 K": [1.9, 1.9, 1.9, 1.4], "600 K": [1.8, 1.7, 1.7, 1.6], "900 K": [1.6, 1.6, 1.6, 1.5]}, "highest_power_factor_over_relaxation_time_1e10_W_per_m_K2_s": {"300 K": 13, "600 K": 25, "900 K": 38}, "doping_at_that_power_factor_per_cm3": {"300 K": 1e+20, "600 K": 3e+20, "900 K": 5e+20}, "seebeck_coefficient_at_that_power_factor_microvolt_per_K": {"300 K": -165, "600 K": -167, "900 K": -166}, "gap_of_these_bands_eV": 1.99}, "ground_state": {"method": "r²SCAN", "program": "dft", "energy_above_hull_meV_per_atom": 52, "magnetic_order": "none"}, "notes_on_the_results": {"notes": ["The bands have a gap of 1.99 eV, against a gap of 1.99 eV without spin–orbit coupling.", "Within 0.3 eV of their bottom, the conduction bands have minima at a point near k = (0.31, 0.02, 0.01) (2 valleys), at a point near k = (0.51, 0.02, 0.01) (2 valleys, 0.02 eV higher) and at a point near k = (0.4, 0, 0.01) (2 valleys, 0.21 eV higher). Here k is in the reciprocal axes of the conventional cell. Valleys with a barrier of under 15 meV between them count as one. Where two bands cross, the interpolation can make the crossing look like a valley.", "The sums count the calculated bands' states within 1.2 eV of the band edges, with BoltzTraP2's limit on the Fermi function's argument (fd._FD_XMAX) set to 60. For the second set, our script finds the mean squared velocity at each energy in bins of 0.005 meV, on up to eight randomly shifted k-meshes.", "BoltzTraP2 interpolated the bands from 5,061 k-points that symmetry leaves distinct, and misses further points near the edges by about 1 meV. The crystal's lattice planes lie up to 8.5 Å apart, so each k-point near a band edge was put on a line of 16 across the zone, at right angles to those planes. As a check, the sums were repeated with lines of half as many, with other random shifts. That changes the given tables of Seebeck coefficients and conductivities by 1% or less, with a coefficient's size taken as at least 86 μV/K and at most 500.", "The undoped values hang on the gap, and the coefficient above all on the assumption that electrons and holes have the same relaxation time. At 900 K they hold only for a perfect crystal, since a real one's defects can outnumber so few carriers. At 300 and 600 K so few carriers cross the gap that they aren't given.", "The remaining notes are on the crystal's structure and ground state.", "The crystal's relaxation began in space group C2/c with 18 atoms in the primitive cell, and ended within 0.03 Å of the higher symmetry of space group Ibam."]}, "run_times": {"this_property": ["r²SCAN+SOC single point with band energies, 3 runs (18 atoms, 24 k-points): from 22 s (bands at 32 k-points) to 2.7 min (bands at 260 k-points) on 16 vCPUs (AMD EPYC), summing to 5.2 min.", "r²SCAN+SOC single point with band energies, 19 runs (18 atoms, 24 k-points): from 1.8 min (bands at 242 k-points) to 9.3 min (bands at 241 k-points) on 16 vCPUs (Intel Xeon), summing to 82 min.", "BoltzTraP2, band interpolation and Boltzmann transport (18 atoms, 15 bands, 5,061 irreducible k-points): 3.4 min on 16 vCPUs (AMD EPYC).", "BoltzTraP2, band interpolation and Boltzmann transport (18 atoms, 15 bands, 2,357 irreducible k-points): 47 s on 4 vCPUs (AMD EPYC).", "BoltzTraP2, band interpolation and search for valleys (18 atoms, 15 bands, 471 irreducible k-points): 3 s on 4 vCPUs (AMD EPYC).", "Together these used 24 vCPU-hours."]}}